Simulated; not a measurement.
{"formula": "Y3Ru4Si12", "space_group": "Cmce", "property": "vacancy", "of": {"defect": "Ru vacancy", "site": ["Ru", "8f", 0, 0.127, 0.6273], "charge": 0}, "method": {"name": "r²SCAN supercell, relaxed in a fixed cell", "program": "dft", "known_error": "In 25 pure metals the vacancy's energy was 0.3 eV from the measured one on average and up to 1.1 eV off; no alloy or metallic compound was checked, and of magnetic compounds only two oxides, whose O vacancies were 0.3 and 0.9 eV too high."}, "notes": ["It is in a supercell of 76 atoms that repeats every 10.1 Å.", "In the compound the chemical potential of Ru is at most its element's, and wherever it is lower, the vacancy costs less by as much.", "An element's sites are numbered in the order in which the structure lists them."], "structure": {"cell": {"a": 18.462, "b": 8.107, "c": 8.111}, "sites": [["Y", "4a", 0, 0, 0], ["Y", "8e", 0.25, 0.2467, 0.25], ["Ru", "8d", 0.1689, 0, 0], ["Ru", "8f", 0, 0.127, 0.6273], ["Si", "8d", 0.2944, 0, 0], ["Si", "8f", 0, 0.1661, 0.3342], ["Si", "16g", 0.1171, 0.004, 0.7271], ["Si", "16g", 0.1171, 0.2271, 0.5053]], "relaxed_in": "r²SCAN", "starting_structure": "a calculated one from the Materials Project"}, "values": {"formation_energy_with_its_atom_put_in_its_element_eV": 3.26, "the_same_with_no_atom_moved_eV": 3.67, "element_as": "hcp Ru (space group P6_3/mmc)", "change_of_net_moment_muB": 0.0}, "ground_state": {"method": "r²SCAN", "program": "dft", "energy_above_hull_meV_per_atom": 6, "magnetic_order": "none"}, "notes_on_the_results": {"notes": ["Of the sites that DFT relaxed, the cheapest is Ru2.", "Relaxing moves the nearest atoms: 7 Si by up to 0.19 Å inwards.", "A learned potential (PET-OMat) gave DFT its first guess, and found no other low minimum by pushing the atoms around this vacancy. A further site was relaxed only with that potential, which puts Ru1 higher, though it can misrank them."]}, "run_times": {"this_property": ["The learned potential PET-OMat, relaxations of a supercell with a vacancy (75 atoms, 2 defect positions): 53 s on 16 vCPUs (AMD EPYC).", "r²SCAN relaxation in a fixed cell, 2 runs (18 k-points): 63 s (75 atoms, 6 steps) and 72 s (76 atoms, 5 steps) on 16 vCPUs (AMD EPYC).", "r²SCAN single point, 6 runs: from 15 s (38 atoms, 36 k-points) to 4.3 min (75 atoms, 120 k-points) on 16 vCPUs (AMD EPYC), summing to 8.9 min.", "Together these used 3.2 vCPU-hours.", "Its runs, timed or not, include those on the perfect crystal, but not any shared ones behind its element's energy."]}}